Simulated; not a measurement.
{"formula": "P2N6H10S", "space_group": "P2_1/c", "property": "point defect", "of": {"defect": "N on S's site"}, "method": {"name": "r²SCAN+rVV10 supercell at one k-point, searched from several starting structures in PBEsol, corrected for its size, and set against HSE06's band edges", "program": "VASP 6.6.1, with our DFT code for the band edges and the permittivity, and pydefect 0.10.1 for the correction"}, "notes": ["Charges from +1 to −1 were calculated, in a supercell of 152 atoms whose images lie 11.7 Å apart. There, at one mean-value k-point, away from Γ, VASP relaxed eleven defect structures with PBEsol, and then, with r²SCAN+rVV10, the best at each charge that the defect held. A relaxation stops, often at its first step in the second functional, once it is predicted to gain under 4 meV more in the first or 8 meV in the second, and that gain is counted. One that runs out of steps may have up to 50 meV left. The size correction (after Kumagai and Oba) uses a static permittivity of 4.4 to 6.3 by axis.", "Only the nearest neighbours are listed, so longer bonds may be left out.", "The remaining notes are on the crystal's structure and ground state.", "In a crystal of molecules, the gap in r²SCAN+rVV10 was typically 35 to 45% narrower than by G₀W₀ in our tests."], "caution": "Some of these results are doubtful; see the notes after them.", "values": {"stable_charges": null, "transition_levels": null, "formation_energy_with_fermi_level_at_valence_band_top_eV": null, "formation_energy_with_fermi_level_in_mid_gap_eV": null}, "structure": {"cell": {"a": 9.954, "b": 7.555, "c": 9.862, "beta": 107.38}, "sites": [["P", "4e", 0.1345, 0.0851, 0.2152], ["P", "4e", 0.3074, 0.6985, 0.6583], ["N", "4e", 0.0125, 0.5631, 0.2424], ["N", "4e", 0.0803, 0.2203, 0.0761], ["N", "4e", 0.1689, 0.6159, 0.6813], ["N", "4e", 0.2995, 0.5895, 0.1267], ["N", "4e", 0.339, 0.6026, 0.523], ["N", "4e", 0.4389, 0.6881, 0.8076], ["H", "4e", -0.0053, 0.1758, -0.0031], ["H", "4e", 0.0186, 0.0389, 0.6769], ["H", "4e", 0.0581, 0.6766, 0.2208], ["H", "4e", 0.1569, 0.242, 0.5329], ["H", "4e", 0.2691, 0.542, 0.0261], ["H", "4e", 0.263, 0.5242, 0.4601], ["H", "4e", 0.2971, 0.4998, 0.2027], ["H", "4e", 0.3993, 0.6631, 0.4693], ["H", "4e", 0.4516, 0.5649, 0.8517], ["H", "4e", 0.4687, 0.2347, 0.7032], ["S", "4e", 0.2975, 0.2078, 0.3538]], "relaxed_in": "r²SCAN+rVV10", "starting_structure": "a calculated one from the Materials Project"}, "ground_state": {"method": "r²SCAN+rVV10", "program": "our DFT code", "energy_above_hull_meV_per_atom": 0, "magnetic_order": "none"}, "notes_on_the_results": {"notes": ["The band edges are HSE06's, by our DFT code, 5.7 eV apart. Aligned by the mean electrostatic potential, HSE06's valence-band top lies 0.50 eV below r²SCAN+rVV10's, and its conduction-band bottom 0.39 eV above r²SCAN+rVV10's, whose gap is 4.76 eV with the supercell's settings. Unless it is said below, a deep level stays put while those edges move, so its depth changes by that edge's shift.", "The defect's levels aren't settled, since at a charge of −1 a run didn't finish or didn't settle.", "The study goes on without counting those runs of the defect, so none of the numbers below is settled. As the Fermi level rises through the gap, the defect's charge goes from +1 to 0, then −1. (+1/0) lies 0.35 eV above the valence-band top and 5.30 eV below the conduction-band bottom. (0/−1) lies 1.37 eV above the valence-band top and 4.28 eV below the conduction-band bottom.", "At a charge of −1, it has 1 H at 1.02 Å and 1 P at 1.59 Å, where S had 1 P at 2.01 Å, and lies 0.4 Å off the site, and one H atom has moved 2.0 Å towards the defect's site. At a charge of 0, with one unpaired electron and 79% of the atoms' spin on one N, it has 1 P at 1.61 Å, where S had 1 P at 2.01 Å, and lies 0.5 Å off the site. At a charge of +1, it has 1 P at 1.60 Å and 1 N at 1.76 Å, where S had 1 P at 2.01 Å, and lies 0.9 Å off the site.", "Formation energy, not settled: 1.47 eV with the Fermi level in mid-gap (2.57 eV at the valence-band top and −1.35 eV at the conduction-band bottom), with chemical potentials, counted from the elements at 0 K, of −1.01 eV for N and −0.88 eV for S, in equilibrium with elemental P, solid P₃N₉H₁₂ from the Materials Project, solid PN₃H₆S from the Materials Project and solid (NH₄)₂S from OQMD. By these energies the crystal can't form from H₂ and N₂ at 1000 K and 1 bar (−0.71 eV for H and −1.03 eV for N), so the growth that needs the least of those gases is taken, whether or not it is the best. Where the energy is below zero, the defect would form until it had moved the Fermi level.", "At a charge of 0 the defect can capture an electron from the conduction-band bottom, which frees 4.28 eV. Its luminescence isn't settled, since its levels aren't, so these numbers are only for information. The atoms then rearrange, by 5.1 amu^½ Å in mass-weighted distance, and give 2.18 eV to phonons, so the emission peaks at 2.10 eV. Of that relaxation, 0.32 eV is the correction for the cell's size, mostly for the ions' polarisation beyond it. The motion and its forces are only those within the cell. An atom moves by 1.5 Å or more, so that distance is too long if a like site lies nearer. By the forces that set off that motion, the phonons' mean energy is 78 meV, and so the Huang–Rhys factor is 28. That makes the band 0.97 eV wide at half its height in the cold, and 1.02 eV at 300 K. The two states' parabolas cross 0.50 eV up, which is the classical barrier to capture without light. Any error in HSE06's gap passes into these energies.", "At a charge of −1 at least one starting structure didn't settle, or rearranged the whole cell, and is left out."], "on_the_method": {"known_error": "This sort of defect wasn't checked systematically, but donors' levels deeper than 0.1 eV were 0.4 eV from measured ones on average, and anion vacancies' 0.6 eV; formation energies were 0.5 eV off for Schottky and Frenkel pairs, nearly all in halides, and a like calculation of neutral oxygen vacancies was 0.8 eV off."}}, "run_times": {"this_property": ["Our DFT code, r²SCAN single point, 2 runs (76 atoms): 9 s (18 k-points) and 29 s (60 k-points) on 16 vCPUs (Intel Xeon).", "Our DFT code, r²SCAN single point with band energies, 3 runs (76 atoms): from 8 s (18 k-points, bands at 5 k-points) to 42 s (18 k-points, bands at 68 k-points) on 16 vCPUs, summing to 73 s.", "Our DFT code, HSE06 single point (76 atoms, 8 k-points): 89 s on 32 vCPUs (Intel Xeon).", "Our DFT code, r²SCAN DFPT Γ-point phonons, permittivity and Born charges with their ground state (76 atoms, 18 k-points, further k-points of its own for the field's response): 4.8 min on 16 vCPUs (Intel Xeon).", "pydefect, finite-size charge corrections, 18 runs: 2 to 4 s each on 4 vCPUs (Intel Xeon), summing to 41 s.", "Its runs, timed or not, include those on the perfect crystal, and any on an element, but not those behind its hull of competing phases."]}}